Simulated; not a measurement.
{"formula": "TaNi3", "space_group": "P2_1/m", "property": "relaxed structure and ground state", "method": {"name": "BEEF-vdW", "program": "VASP 6.6.1", "in_general": "The crystal is relaxed with density functional theory in VASP, a plane-wave PAW code, using BEEF-vdW, a nonlocal van der Waals functional that was trained on molecules, solids and surfaces, with spin. DFT starts from a learned potential's guess (PET-MAD or PET-OMat) where that lies near the starting structure, and from the starting structure too where the guess goes far. A few collinear magnetic orders are tried wherever a moment survives, and the relaxation keeps the starting symmetry unless such an order lowers it. All this is at 0 K, for perfectly ordered crystals, without zero-point energy, spin–orbit coupling or a Hubbard U. VASP gives the energies, forces and stresses, and our own optimiser moves the atoms and the cell, with the stress corrected for the finite cutoff."}, "values": {"volume_Å3_per_atom": 12.52, "density_g_per_cm3": 11.84, "formation_energy_eV_per_atom": -0.345, "band_gap_eV": 0.0, "magnetic_order": "none"}, "structure": {"cell": {"a": 4.563, "b": 5.147, "c": 8.683, "beta": 100.8}, "sites": [["Ta", "2e", 0.1121, 0.25, 0.3779], ["Ta", "2e", 0.2903, 0.25, 0.8727], ["Ni", "2e", 0.701, 0.25, 0.1266], ["Ni", "2e", 0.8689, 0.25, 0.6243], ["Ni", "4f", 0.2049, 0.0012, 0.1233], ["Ni", "4f", 0.3856, 0.502, 0.6265]], "relaxed_in": "BEEF-vdW", "starting_structure": "a calculated one from the Materials Project", "before_relaxation": {"space_group": "P2_1/m", "cell": {"a": 4.5, "b": 5.078, "c": 8.564, "beta": 100.88}, "sites": [["Ta", "2e", 0.1125, 0.25, 0.3782], ["Ta", "2e", 0.2895, 0.25, 0.8725], ["Ni", "2e", 0.7021, 0.25, 0.1266], ["Ni", "2e", 0.8658, 0.25, 0.6238], ["Ni", "4f", 0.2058, 0.0013, 0.1232], ["Ni", "4f", 0.3859, 0.5026, 0.6267]]}}, "notes_on_the_results": {"notes": ["Relaxed TaNi₃: space group P2_1/m, 16 atoms in the primitive cell, 12.52 Å³ per atom, 11.84 g/cm³", "Neighbours: Ta1 has 12 Ni at 2.57 to 2.66 Å [anticuboctahedron]. Ta2 has 12 Ni at 2.57 to 2.64 Å [cuboctahedron]. Ni1 has 4 Ta (2 at 2.57, 1 at 2.60 and 1 at 2.61 Å) and 8 Ni at 2.59 to 2.64 Å [cuboctahedron]. Ni2 has 8 Ni at 2.56 to 2.69 Å and 4 Ta (2 at 2.57, 1 at 2.59 and 1 at 2.61 Å) [anticuboctahedron]. Ni3 has 8 Ni at 2.56 to 2.64 Å and 4 Ta at 2.61 to 2.66 Å [cuboctahedron]. Ni4 has 8 Ni at 2.55 to 2.69 Å and 4 Ta at 2.60 to 2.63 Å [anticuboctahedron]. The shortest Ta–Ta distance is 3.60 Å.", "Formation energy: −0.345 eV per atom, from bcc Ta (space group Im-3m) and ferromagnetic fcc Ni (space group Fm-3m).", "Magnetism: no moments. No lower state came from starting with parallel spins.", "Band gap (BEEF-vdW): none, so it is a metal. The density of states at the Fermi level, averaged over about 0.1 eV, is 0.51 per eV per atom."]}, "run_times": {"this_calculation": ["VASP, BEEF-vdW single point, 4 runs (16 atoms): from 2.3 min (24 k-points, spin-polarised, light settings) to 8.6 min (270 k-points) on 32 vCPUs (AMD EPYC), summing to 21 min.", "The learned potential PET-OMat, finite-difference Hessian to precondition DFT's relaxation (16 atoms): 9 s on 4 vCPUs (AMD EPYC).", "VASP, BEEF-vdW relaxation (16 atoms, 108 k-points, 4 steps): 14 min on 32 vCPUs (AMD EPYC).", "VASP, BEEF-vdW single point with band energies (16 atoms, 224 k-points, bands at 189 k-points): 24 min on 32 vCPUs (AMD EPYC).", "Together these used 32 vCPU-hours."]}}